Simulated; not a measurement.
{"formula": "CaYPd2Al4", "space_group": "Amm2", "property": "relaxed structure and formation energy", "method": {"name": "r²SCAN", "program": "dft", "known_error": "On alloys and other crystals with few anions or none in our tests, it missed measured formation enthalpies by 0.05 eV per atom and volumes by 1.5% on average. Its competing phases and elements may have used any of our builds. Put on one zero, their energies agreed within 0.13 meV per atom in nine of ten, but about one magnetic run in fifty ended in another state."}, "notes": ["A learned potential took the relaxation's first steps, and DFT finished it. No distortion of lower symmetry was looked for, except any that an order of spins or orbitals brings, so the crystal may be unstable against one.", "The hull is built from a list of measured and predicted phases of these elements, in the same method. Most of those were relaxed by a learned potential and then loosely by DFT, which in a few left the potential's cell as it was.", "In our tests the cohesive energies of 22 transition metals missed by 0.4 eV per atom on average, and a compound carries its elements' errors in proportion.", "The states at the Fermi level are averaged over about 0.1 eV.", "A label such as Pd1 counts that element's sites, in the structure's order.", "Our list of phases has no other structure of this formula, so none was compared."], "structure": {"cell": {"a": 7.1, "b": 4.239, "c": 10.318}, "sites": [["Ca", "2a", 0, 0, 0], ["Y", "2b", 0.5, 0, 0.1264], ["Pd", "2a", 0, 0, 0.2769], ["Pd", "2b", 0.5, 0, 0.8484], ["Al", "4c", 0.1956, 0, 0.7177], ["Al", "4c", 0.3066, 0, 0.4095]], "relaxed_in": "r²SCAN", "before_relaxation": {"source": "a calculated one from the Open Quantum Materials Database", "space_group": "Amm2", "cell": {"a": 7.13, "b": 4.273, "c": 10.222}, "sites": [["Ca", "2a", 0, 0, 0], ["Y", "2b", 0.5, 0, 0.132], ["Pd", "2a", 0, 0, 0.2793], ["Pd", "2b", 0.5, 0, 0.8517], ["Al", "4c", 0.196, 0, 0.7154], ["Al", "4c", 0.3059, 0, 0.4175]]}}, "values": {"formation_energy_eV_per_atom": -0.76, "energy_above_hull_meV_per_atom": 12, "cohesive_energy_eV_per_atom": 4.36, "band_gap_eV": 0.0, "states_at_fermi_level_per_eV_per_atom": 0.46, "unenhanced_sommerfeld_coefficient_mJ_per_K2_per_mol_of_atoms": 1.09, "density_g_per_cm3": 4.81, "volume_Å3_per_atom": 19.41, "magnetic_order": "none", "dimensions_of_bonding": 3, "is_polar": true, "nearest_neighbours_Å": {"Pd–Al": 2.55, "Ca–Pd": 2.86, "Y–Pd": 2.87}, "neighbours": {"Ca": "3 Pd (1 at 2.86 and 2 at 3.13 Å) and 10 Al (4 at 3.18, 2 at 3.23 and 4 at 3.39 Å)", "Y": "3 Pd (1 at 2.87 and 2 at 3.12 Å) and 10 Al (4 at 3.17, 2 at 3.23 and 4 at 3.37 Å)", "Pd1": "6 Al (2 at 2.57 and 4 at 2.61 Å) and 3 Ca (1 at 2.86 and 2 at 3.13 Å)", "Pd2": "6 Al (2 at 2.55 and 4 at 2.60 Å) and 3 Y (1 at 2.87 and 2 at 3.12 Å)", "Al1": "3 Pd (1 at 2.55 and 2 at 2.61 Å), 4 Al (1 at 2.78, 2 at 3.00 and 1 at 3.28 Å), 2 Y at 3.17 Å and 3 Ca (1 at 3.23 and 2 at 3.39 Å)", "Al2": "3 Pd (1 at 2.57 and 2 at 2.60 Å), 4 Al (1 at 2.75, 2 at 3.00 and 1 at 3.28 Å), 2 Ca at 3.18 Å and 3 Y (1 at 3.23 and 2 at 3.37 Å)"}, "shortest_distances_of_other_pairs_Å": {"Ca–Y": 3.78}, "lowest_mixture_of_other_formulas": [{"formula": "Ca2PdAl3", "space_group": "P6_3/mmc", "share_of_atoms": 0.375, "formation_energy_eV_per_atom": -0.598, "structure_is_from": "Alexandria"}, {"formula": "YPd2Al3", "space_group": "P6/mmm", "share_of_atoms": 0.375, "formation_energy_eV_per_atom": -0.902, "structure_is_by_analogy": true}, {"formula": "YPdAl2", "space_group": "Cmcm", "share_of_atoms": 0.25, "formation_energy_eV_per_atom": -0.837, "structure_is_by_analogy": true}], "energy_above_that_mixture_meV_per_atom": 12}, "notes_on_the_results": {"notes": ["The formation energy is relative to fcc Ca, hcp Y (ferromagnetic in r²SCAN, unlike the real metal; the moments lower that metal by about 40 meV per Y atom), fcc Pd (ferromagnetic in r²SCAN, unlike the real metal; the moments lower that metal by about 10 meV per Pd atom) and fcc Al.", "No lower state came from starting with parallel spins."]}, "run_times": {"relaxation_and_ground_state": ["The learned potential PET-MAD, first guess at the structure, which DFT may not use (8 atoms): 14 s on 4 vCPUs (AMD EPYC).", "r²SCAN single point, 5 runs (8 atoms): from 9 s (240 k-points, light settings) to 21 s (240 k-points, spin-polarised, light settings) on 4 vCPUs (AMD EPYC), summing to 78 s.", "r²SCAN relaxation, 2 runs (8 atoms): 12 s (240 k-points, 7 steps) and 13 s (576 k-points, 3 steps) on 16 vCPUs (AMD EPYC).", "r²SCAN single point with band energies (8 atoms, 288 k-points, bands at 244 k-points): 12 s on 16 vCPUs (AMD EPYC).", "Together these used 16 vCPU-minutes."]}}